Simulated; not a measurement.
{"film": "amorphous In–Ga–Zn oxide (In:Ga:Zn = 1:3:6)", "defect": "none", "method": "Plane-wave PAW DFT in VASP 6.6.1, with the potentials In_d, Ga_d_GW, Zn, O and H, at 450 eV, in a periodic amorphous cell of about 72 metal atoms, made self-consistent at the one k-point (¼, ¼, ¼). Each run begins with a rough one in PBEsol, which in a charged cell gives a BRMIX warning, as it starts from neutral atoms. Every run is a single point at a structure that r²SCAN relaxed in our DFT code, in a cell that a learned potential had quenched. The O K edge is the absorption of X-rays by one O's 1s electron, in the dipole approximation, as the mean of three polarisations. The cell is made self-consistent, without spin, with a whole 1s electron or half of one taken from that O and from the cell, in the meta-GGA r²SCAN or LAK. With that density held, the empty levels are found at four special k-points. A line's energy is its level, plus the cost in total energy of the whole hole in the same functional, plus one constant for each method, which puts crystalline ZnO's highest peak at 537.6 eV, the median of seven published spectra, which span 1.1 eV. Lines are Gaussians, 1 eV wide at half height, and there are no vibrations or excitations of a second electron. Everything is for 528 to 548 eV. The edge is where the cross-section first reaches 0.25 Mb, the mean energy is weighted by it, and a peak is a maximum that stands out by 3% of the highest. An initial-state shift is the depth of r²SCAN's 1s level with no hole, less the mean in the perfect cell. The O were drawn at random. In, Ga and Zn count as bonded to O within 2.65, 2.35 and 2.5 Å, and to H within 2.45, 2.2 and 2.25, and H to O within 1.3.", "film's_making": "The film is modelled by 8 cubic, periodic and stoichiometric cells of 154 atoms, with no surface and no hydrogen of their own. A learned potential cooled each from a melt, at 10 K/ps from 1,900 to 700 K, at no pressure. r²SCAN relaxed the cells to zero pressure, though a cube keeps a shear stress of about 1 GPa, and aged them: it put a vacancy (neutral, and +2) or a proton at each O, or a hydride beside each metal atom, relaxed, undid that and relaxed again, and kept any form that was over 0.04 eV lower with no O–O or metal–metal bond. A wider search can still find lower ones. A sputtered or ALD film isn't made so, and its structure may differ.", "known_errors": "At three sites in r²SCAN with a whole hole, a 3×3×3 mesh in place of the four k-points changed the cross-section by 1% on average, and moved the edge and peaks by at most 0.1 eV, though a faint peak can come or go. No larger cell was tried, and no second code has repeated a spectrum.", "lab_check": "Six measured peaks of crystalline β-Ga₂O₃, In₂O₃ and Mg(OH)₂ were compared with our nearest ones. On the scale that we had fixed beforehand, from the highest peaks of ZnO and MgO, r²SCAN's with a whole hole were 1.0 eV off on average, or 30% of the peaks' spacing, which misses our bar of 15%. That matched different peaks of MgO, so after seeing the spectra we set the scale here on ZnO alone. On it the miss is 0.5 eV (15%) with a whole hole in either functional, which is no fresh test. Half a hole does as well on the oxides, but gives no separate first peak in the hydroxide. The heights weren't checked, and we found no measured spectrum of a film like these or of a defect.", "series": "O K edges: perfect cells of amorphous In–Ga–Zn oxide (In:Ga:Zn = 1:3:6)", "cell": {"name": "cell 6", "atoms": "In7 Ga21 Zn42 O84", "side_Å": 12.43, "film's_density_g/cm³": 5.44}, "atoms": [{"O": "atom 143", "neighbours_(and_how_many_O_each_metal_has)": "Ga at 1.82 Å (4 O), Ga at 1.84 Å (4 O), Zn at 1.97 Å (4 O)", "initial-state_shift_in_r²SCAN_eV": 0.43, "cross-section_in_Mb_at_every_0.5_eV_from_528_eV": {"r²SCAN, whole hole": "0.00 0.00 0.00 0.00 0.00 0.00 0.00 0.02 0.07 0.14 0.27 0.49 0.76 0.96 1.03 1.02 1.00 0.99 1.05 1.19 1.18 1.09 0.92 0.69 0.54 0.48 0.43 0.37 0.32 0.28 0.26 0.29 0.34 0.36 0.34 0.32 0.30 0.30 0.30 0.30 0.32"}, "peaks_in_eV_(and_Mb)": {"r²SCAN, whole hole": "535.1 (1.03), 537.7 (1.20), 544.3 (0.36)", "r²SCAN, half a hole": "538.5 (1.54), 543.8 (0.44)", "LAK, whole hole": "537.6 (1.16), 544.3 (0.34)"}, "edge_eV": {"r²SCAN, whole hole": 532.95, "r²SCAN, half a hole": 532.92, "LAK, whole hole": 532.92}, "mean_energy_eV": {"r²SCAN, whole hole": 538.65, "r²SCAN, half a hole": 539.15, "LAK, whole hole": 538.62}}, {"O": "atom 108", "neighbours_(and_how_many_O_each_metal_has)": "Zn at 1.93 Å (4 O), Zn at 1.96 Å (4 O), Zn at 1.99 Å (4 O), Zn at 2.04 Å (4 O)", "initial-state_shift_in_r²SCAN_eV": 0.19, "cross-section_in_Mb_at_every_0.5_eV_from_528_eV": {"r²SCAN, whole hole": "0.00 0.00 0.00 0.00 0.00 0.00 0.01 0.04 0.11 0.28 0.56 0.94 1.28 1.39 1.22 0.99 0.85 0.73 0.65 0.59 0.54 0.52 0.50 0.48 0.52 0.55 0.49 0.43 0.42 0.43 0.47 0.49 0.46 0.41 0.36 0.38 0.45 0.51 0.51 0.49 0.48"}, "peaks_in_eV_(and_Mb)": {"r²SCAN, whole hole": "534.4 (1.40), 540.4 (0.55), 543.4 (0.49)", "r²SCAN, half a hole": "534.7 (1.36), 540.1 (0.67), 543.1 (0.62)", "LAK, whole hole": "534.2 (1.30), 540.4 (0.52), 543.4 (0.48)"}, "edge_eV": {"r²SCAN, whole hole": 532.44, "r²SCAN, half a hole": 532.36, "LAK, whole hole": 532.27}, "mean_energy_eV": {"r²SCAN, whole hole": 538.86, "r²SCAN, half a hole": 539.12, "LAK, whole hole": 538.77}}, {"O": "atom 79", "neighbours_(and_how_many_O_each_metal_has)": "Zn at 2.04 Å (4 O), Ga at 2.07 Å (5 O), In at 2.17 Å (5 O), In at 2.24 Å (6 O)", "initial-state_shift_in_r²SCAN_eV": -0.04, "cross-section_in_Mb_at_every_0.5_eV_from_528_eV": {"r²SCAN, whole hole": "0.00 0.00 0.00 0.00 0.00 0.01 0.04 0.13 0.30 0.53 0.76 0.89 0.95 0.90 0.84 0.85 0.88 0.92 1.02 1.09 0.87 0.64 0.60 0.59 0.50 0.42 0.40 0.38 0.34 0.34 0.37 0.38 0.35 0.30 0.27 0.27 0.27 0.27 0.28 0.29 0.28"}, "peaks_in_eV_(and_Mb)": {"r²SCAN, whole hole": "534.0 (0.95), 537.4 (1.09), 543.4 (0.38)", "r²SCAN, half a hole": "537.4 (1.31), 543.0 (0.50)", "LAK, whole hole": "534.1 (0.95), 537.3 (1.04), 543.5 (0.37)"}, "edge_eV": {"r²SCAN, whole hole": 531.87, "r²SCAN, half a hole": 531.7, "LAK, whole hole": 531.82}, "mean_energy_eV": {"r²SCAN, whole hole": 538.13, "r²SCAN, half a hole": 538.39, "LAK, whole hole": 538.1}}, {"O": "atom 92", "neighbours_(and_how_many_O_each_metal_has)": "Ga at 1.79 Å (4 O), Zn at 1.91 Å (4 O), Zn at 1.94 Å (4 O)", "initial-state_shift_in_r²SCAN_eV": -0.01, "cross-section_in_Mb_at_every_0.5_eV_from_528_eV": {"r²SCAN, whole hole": "0.00 0.00 0.00 0.00 0.00 0.01 0.03 0.08 0.19 0.36 0.50 0.58 0.62 0.69 0.86 1.00 1.16 1.19 1.04 0.85 0.76 0.78 0.76 0.69 0.62 0.52 0.44 0.39 0.35 0.33 0.33 0.35 0.35 0.31 0.27 0.28 0.31 0.35 0.37 0.39 0.42"}, "peaks_in_eV_(and_Mb)": {"r²SCAN, whole hole": "536.3 (1.20)", "r²SCAN, half a hole": "536.7 (1.33)", "LAK, whole hole": "536.2 (1.18)"}, "edge_eV": {"r²SCAN, whole hole": 532.2, "r²SCAN, half a hole": 532.06, "LAK, whole hole": 532.14}, "mean_energy_eV": {"r²SCAN, whole hole": 538.67, "r²SCAN, half a hole": 539.05, "LAK, whole hole": 538.62}}, {"O": "atom 91", "neighbours_(and_how_many_O_each_metal_has)": "Ga at 1.81 Å (4 O), Zn at 1.96 Å (5 O), In at 2.11 Å (6 O)", "initial-state_shift_in_r²SCAN_eV": -0.38, "cross-section_in_Mb_at_every_0.5_eV_from_528_eV": {"r²SCAN, whole hole": "0.00 0.00 0.00 0.00 0.00 0.01 0.04 0.10 0.20 0.37 0.65 0.86 0.92 0.94 0.98 0.98 0.87 0.79 0.73 0.71 0.64 0.56 0.60 0.65 0.64 0.60 0.55 0.52 0.50 0.44 0.34 0.27 0.27 0.29 0.29 0.27 0.26 0.27 0.29 0.32 0.37"}, "peaks_in_eV_(and_Mb)": {"r²SCAN, whole hole": "535.2 (0.99), 539.6 (0.66)", "r²SCAN, half a hole": "536.2 (1.05), 539.4 (0.80), 544.5 (0.38)", "LAK, whole hole": "534.7 (0.98), 539.6 (0.64), 544.9 (0.29)"}, "edge_eV": {"r²SCAN, whole hole": 532.2, "r²SCAN, half a hole": 532.11, "LAK, whole hole": 532.11}, "mean_energy_eV": {"r²SCAN, whole hole": 538.4, "r²SCAN, half a hole": 538.72, "LAK, whole hole": 538.33}}, {"O": "atom 87", "neighbours_(and_how_many_O_each_metal_has)": "Ga at 1.82 Å (4 O), Ga at 1.95 Å (5 O), In at 2.12 Å (6 O)", "initial-state_shift_in_r²SCAN_eV": -0.34, "cross-section_in_Mb_at_every_0.5_eV_from_528_eV": {"r²SCAN, whole hole": "0.00 0.00 0.00 0.00 0.00 0.00 0.02 0.06 0.13 0.26 0.52 0.85 0.99 1.00 1.03 0.94 0.76 0.62 0.59 0.64 0.74 0.79 0.81 0.86 0.86 0.74 0.58 0.48 0.41 0.35 0.38 0.42 0.41 0.37 0.35 0.33 0.30 0.29 0.31 0.32 0.31"}, "peaks_in_eV_(and_Mb)": {"r²SCAN, whole hole": "534.9 (1.03), 539.7 (0.87), 543.6 (0.43)", "r²SCAN, half a hole": "535.1 (1.11), 539.7 (1.12), 543.3 (0.54)", "LAK, whole hole": "534.7 (1.05), 539.7 (0.84), 543.6 (0.42)"}, "edge_eV": {"r²SCAN, whole hole": 532.47, "r²SCAN, half a hole": 532.46, "LAK, whole hole": 532.47}, "mean_energy_eV": {"r²SCAN, whole hole": 538.73, "r²SCAN, half a hole": 539.11, "LAK, whole hole": 538.75}}, {"O": "atom 140", "neighbours_(and_how_many_O_each_metal_has)": "Ga at 1.86 Å (4 O), Zn at 1.97 Å (5 O), Zn at 2.03 Å (4 O), Zn at 2.07 Å (4 O)", "initial-state_shift_in_r²SCAN_eV": -0.04, "cross-section_in_Mb_at_every_0.5_eV_from_528_eV": {"r²SCAN, whole hole": "0.00 0.00 0.00 0.00 0.00 0.00 0.01 0.04 0.10 0.19 0.32 0.51 0.70 0.90 1.09 1.13 1.18 1.24 1.23 1.10 0.89 0.74 0.66 0.61 0.54 0.47 0.43 0.38 0.36 0.35 0.34 0.34 0.35 0.32 0.30 0.31 0.31 0.31 0.32 0.33 0.35"}, "peaks_in_eV_(and_Mb)": {"r²SCAN, whole hole": "536.7 (1.24)", "r²SCAN, half a hole": "537.2 (1.50)", "LAK, whole hole": "536.6 (1.22)"}, "edge_eV": {"r²SCAN, whole hole": 532.75, "r²SCAN, half a hole": 532.7, "LAK, whole hole": 532.61}, "mean_energy_eV": {"r²SCAN, whole hole": 538.6, "r²SCAN, half a hole": 539.0, "LAK, whole hole": 538.54}}, {"O": "atom 76", "neighbours_(and_how_many_O_each_metal_has)": "Zn at 1.95 Å (4 O), Zn at 1.99 Å (4 O), Zn at 2.01 Å (4 O), Zn at 2.11 Å (4 O)", "initial-state_shift_in_r²SCAN_eV": 0.14, "cross-section_in_Mb_at_every_0.5_eV_from_528_eV": {"r²SCAN, whole hole": "0.00 0.00 0.00 0.00 0.00 0.00 0.02 0.08 0.22 0.44 0.73 0.98 1.14 1.21 1.03 0.81 0.84 0.99 1.01 0.85 0.62 0.46 0.39 0.38 0.41 0.43 0.40 0.37 0.39 0.41 0.40 0.39 0.39 0.37 0.38 0.41 0.42 0.43 0.42 0.38 0.35"}, "peaks_in_eV_(and_Mb)": {"r²SCAN, whole hole": "534.4 (1.21), 536.8 (1.02), 540.4 (0.43), 542.5 (0.41), 546.6 (0.44)", "r²SCAN, half a hole": "534.5 (1.23), 536.7 (1.30), 546.1 (0.50)", "LAK, whole hole": "534.3 (1.20), 536.7 (0.99), 540.3 (0.41), 542.5 (0.40), 546.5 (0.43)"}, "edge_eV": {"r²SCAN, whole hole": 532.08, "r²SCAN, half a hole": 531.97, "LAK, whole hole": 532.0}, "mean_energy_eV": {"r²SCAN, whole hole": 538.48, "r²SCAN, half a hole": 538.67, "LAK, whole hole": 538.43}}], "mean_spectrum_of_those_atoms": {"cross-section_in_Mb_at_every_0.5_eV_from_528_eV": {"r²SCAN, whole hole": "0.00 0.00 0.00 0.00 0.00 0.00 0.02 0.07 0.16 0.32 0.54 0.76 0.92 1.00 1.01 0.96 0.94 0.93 0.92 0.88 0.78 0.70 0.66 0.62 0.58 0.52 0.47 0.42 0.39 0.37 0.36 0.37 0.37 0.34 0.32 0.32 0.33 0.34 0.35 0.35 0.36", "r²SCAN, half a hole": "0.00 0.00 0.00 0.00 0.00 0.02 0.05 0.11 0.20 0.33 0.48 0.63 0.77 0.91 0.97 0.99 1.03 1.07 1.10 1.07 0.99 0.95 0.90 0.84 0.78 0.70 0.61 0.55 0.51 0.48 0.47 0.47 0.44 0.40 0.39 0.38 0.39 0.39 0.40 0.40 0.40", "LAK, whole hole": "0.00 0.00 0.00 0.00 0.00 0.01 0.03 0.08 0.18 0.35 0.57 0.78 0.92 0.99 0.97 0.92 0.90 0.90 0.89 0.84 0.74 0.66 0.63 0.60 0.56 0.51 0.45 0.40 0.38 0.36 0.35 0.36 0.36 0.34 0.32 0.32 0.32 0.33 0.34 0.34 0.35"}, "peaks_in_eV_(and_Mb)": {"r²SCAN, whole hole": "534.8 (1.02)", "r²SCAN, half a hole": "537.0 (1.10)", "LAK, whole hole": "534.6 (0.99)"}, "edge_eV": {"r²SCAN, whole hole": 532.3, "r²SCAN, half a hole": 532.22, "LAK, whole hole": 532.23}, "mean_energy_eV": {"r²SCAN, whole hole": 538.57, "r²SCAN, half a hole": 538.9, "LAK, whole hole": 538.52}}, "run_times": ["r²SCAN ground state, with core levels and field gradients, in VASP (154 atoms): 434 s on 16 vCPUs (Intel Xeon).", "r²SCAN single point with a core hole, and its absorption at that density, in VASP, 8 runs (154 atoms): 1,186 to 2,036 s each on 16 vCPUs (AMD EPYC, Intel Xeon).", "r²SCAN single point with half a core hole, and its absorption at that density, in VASP, 8 runs (154 atoms): 1,089 to 2,163 s each on 16 vCPUs (AMD EPYC, Intel Xeon).", "LAK single point with a core hole, and its absorption at that density, in VASP, 8 runs (154 atoms): 1,071 to 3,373 s each on 16 vCPUs (AMD EPYC, Intel Xeon).", "LAK ground state, with core levels and field gradients, in VASP (154 atoms): 616 s on 16 vCPUs (AMD EPYC)."]}